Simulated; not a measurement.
{"formula": "Sc2Co2Sn", "space_group": "Immm", "property": "electric field gradients and quadrupole couplings", "method": {"name": "r²SCAN", "program": "dft", "known_error": "In our tests on 74 crystals, none a known magnet or with a U, 83 quadrupole couplings lay typically 10% from the measured ones, but small ones can be far off, and in four salts with nearly degenerate d orbitals Fe's Mössbauer splittings were mostly 1.6 to 3 times too large."}, "notes": ["The gradients are for atoms at rest. Vzz is the tensor's principal value of largest size. A coupling is the size of eQVzz/h, for the isotope's tabulated quadrupole moment Q (Stone, IAEA, INDC(NDS)-0833, 2021).", "Spin–orbit coupling is left out, which can move the gradients at and beside Sn. In our tests it moved some heavy elements' by next to nothing, and Bi's in Bi₂Se₃ by over half.", "The gradients are those of the magnetic state, whose order, uneven filling of the orbitals or slight distortion can give a site a gradient or an asymmetry that the structure's symmetry forbids. Where it makes a site's atoms differ, the largest is given. An NQR line leaves out the hyperfine field of that order, which would split it.", "The remaining notes are on the crystal's structure and ground state.", "r²SCAN puts the magnetic metals Cr, Fe and Co too low in energy beside many of their compounds, so one that has been made can seem unstable, most of all where that element is among its competing phases.", "r²SCAN can give a metal moments that are too large, or that the real one lacks, and can choose the wrong order."], "caution": "Some of these results are doubtful; see the notes after them.", "structure": {"cell": {"a": 4.201, "b": 5.28, "c": 7.782}, "sites": [["Sc", "4i", 0, 0, 0.2938], ["Co", "4g", 0, 0.2922, 0], ["Sn", "2b", 0, 0.5, 0.5]], "relaxed_in": "r²SCAN", "starting_structure": "a calculated one from the Alexandria database"}, "values": {"sites": {"Sc": {"Vzz_1e21_V_per_m2": -1.78, "asymmetry": 0.92, "Vzz_axis": "along c", "isotope": "45Sc", "quadrupole_coupling_size_MHz": 9.48, "highest_NQR_line_MHz": 1.85}, "Co": {"Vzz_1e21_V_per_m2": 2.73, "asymmetry": 0.59, "isotope": "59Co", "quadrupole_coupling_size_MHz": 27.8, "highest_NQR_line_MHz": 5.73}, "Sn": {"Vzz_1e21_V_per_m2": 12.9, "asymmetry": 0.9}}}, "ground_state": {"method": "r²SCAN", "program": "dft", "energy_above_hull_meV_per_atom": 81, "magnetic_order": "ferromagnetic"}, "notes_on_the_results": {"notes": ["At Co and Sn, a coarser mesh of k-points may change the gradient by up to a quarter, or by 0.04 × 10²¹ V/m² where it is small.", "Where the asymmetry is near 1, Vzz's sign and axis say little."]}, "run_times": {"this_property": ["r²SCAN single point with electric field gradients, 2 runs (5 atoms, spin-polarised): 45 s (2,048 k-points) and 86 s (4,608 k-points) on 16 vCPUs (AMD EPYC)."]}}